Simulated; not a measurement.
{"formula": "Ni2WSe4", "space_group": "I-42m", "property": "electric field gradients and quadrupole couplings", "method": {"name": "r²SCAN+rVV10", "program": "our DFT code", "known_error": "In our tests on 74 crystals, none a known magnet or with a U, 83 quadrupole couplings lay typically 10% from the measured ones, but small ones can be far off, and in four salts with nearly degenerate d orbitals Fe's Mössbauer splittings were mostly 1.6 to 3 times too large."}, "notes": ["The gradients are for atoms at rest. Vzz is the tensor's principal value of largest size. A coupling is the size of eQVzz/h, for the isotope's tabulated quadrupole moment Q (Stone, IAEA, INDC(NDS)-0833, 2021).", "Spin–orbit coupling is left out, which can move the gradients at and beside W. In our tests it moved some heavy elements' by next to nothing, and Bi's in Bi₂Se₃ by over half.", "The gradient at Ni is less sure than the known error says. In our repeats of gradients over 0.3 × 10²¹ V/m² that passed our other checks, our DFT code's and VASP's sizes differed by over a quarter at 17 of 48 sites of Ni and 12 of 44 of Ir, against 4% of all others.", "We haven't compared a gradient at W with measurement, so the known error doesn't cover it.", "The gradients are those of the magnetic state, whose order, uneven filling of the orbitals or slight distortion can give a site a gradient or an asymmetry that the structure's symmetry forbids. Where it makes a site's atoms differ, the largest is given. An NQR line leaves out the hyperfine field of that order, which would split it.", "The remaining notes are on the crystal's structure and ground state.", "Without a U, r²SCAN+rVV10 can turn an insulating sulfide or selenide with moments into a metal, as r²SCAN did GaV₄S₈ in our tests, though most such metals had no gap in HSE06 either.", "r²SCAN+rVV10 can give a metal moments that are too large, or that the real one lacks, and can choose the wrong order."], "caution": "Some of these results are doubtful; see the notes after them.", "values": {"sites": {"Ni": {"Vzz_1e21_V_per_m2": -5.1, "asymmetry": 0.14, "Vzz_axis": "along c", "isotope": "61Ni", "quadrupole_coupling_size_MHz": 20.0, "highest_NQR_line_MHz": 10.0}, "W": {"Vzz_1e21_V_per_m2": 17.5, "asymmetry": 0.0}, "Se": {"Vzz_1e21_V_per_m2": -6.96, "asymmetry": 0.53}}}, "structure": {"cell": {"a": 5.47, "c": 10.568}, "sites": [["Ni", "4c", 0, 0.5, 0], ["W", "2a", 0, 0, 0], ["Se", "8i", 0.2471, 0.2471, 0.374]], "relaxed_in": "r²SCAN+rVV10", "starting_structure": "a calculated one from the Alexandria database"}, "ground_state": {"method": "r²SCAN+rVV10", "program": "our DFT code", "energy_above_hull_meV_per_atom": 133, "magnetic_order": "antiferromagnetic"}, "notes_on_the_results": {"notes": ["By Löwdin's projections, Ni's d orbitals hold 8.79 electrons, and dxy + dx²−y² − (dxz + dyz)/2 − dz² is −0.26, with z along the axis of Vzz. These counts move charge from anions to cations, so they compare only between sites with like neighbours, and to about 0.03 electron. A positive imbalance makes Vzz more positive, but uneven p orbitals, which aren't counted, often outweigh it.", "At W and Se, a coarser mesh of k-points may change the gradient by up to a quarter, or by 0.04 × 10²¹ V/m² where it is small."]}, "run_times": {"this_property": ["Our DFT code, r²SCAN+rVV10 single point with electric field gradients, 2 runs (14 atoms, spin-polarised): 61 s (294 k-points) and 2.1 min (576 k-points) on 16 vCPUs (AMD EPYC).", "Our DFT code, r²SCAN+rVV10 single point (14 atoms, 300 k-points, spin-polarised): 68 s on 16 vCPUs (AMD EPYC).", "Together these used 67 vCPU-minutes."]}}